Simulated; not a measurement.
{"fragment": "HI", "formula": "HI", "covered_by": "(CH3)3CN*, 5 in the cell, or 2.9 a nm²", "face": "Mo(110)", "about": "Part of a network of reactions for the thermal atomic layer deposition of Mo on itself. The slab was cut from the crystal at rev-vdW-DF2's lattice (a = 3.149 Å), and is 6.7 Å thick, with its lowest 50% of atoms held. In rev-vdW-DF2's tests of this slab with Cl, CO and an adatom, a finer k-mesh than the energies' moved an energy of adsorption by up to 0.03 eV (1.5%), a wider cell (where the site was the same) by 0.02 eV (0.8%), and more held layers by 0.02 eV (0.9%), where the percentages are of those energies' mean size. ", "method": "Plane-wave PAW DFT in our DFT code. rev-vdW-DF2 made the structures and vibrations, from starts that learned potentials proposed, and r²SCAN+rVV10, optB88-vdW and RPBE are single points on those structures. optB88-vdW is close kin to rev-vdW-DF2, so their agreement shows little. RPBE has no dispersion, so it binds large fragments too weakly, to the slab and to each other. A star marks what is adsorbed. Energies are electronic, with no zero-point energy unless they say so. PET-MAD ran with D3 dispersion. The slab is Mo100, with its lowest 50 atoms held, in a cell of 1.75 nm² by 25 Å, with a dipole correction. Its k-mesh is 2×2 shifted for structures and 3×3 for energies, which are extrapolated from a Gaussian smearing of 0.2 eV. Each energy had a search for lower electronic states. rev-vdW-DF2's also tested for a magnet, and the other methods have spin only where it found one. In a bond or a structure the slab's atoms are marked (s) and the layer's (l), and z is from the slab's highest atom under the layer alone. Atoms count as bonded within 1.22 times the sum of their covalent radii plus 0.1 Å, and hollows of different stacking aren't told apart. Wavenumbers are with the slab held still, so by the reduced mass the stretch of a bond to one of its atoms is too low, by up to about half where that atom is much the lighter. The layer is held still too, so the stretch of a heavy atom's bond to one of its light atoms can be several times too low. The layer's copies are spectators, and whatever the equation names is added to them. Every structure has that same count, which stay whole on the slab but are arranged anew, and its energy is taken against the layer alone, as its own search arranged it, which needn't be the lowest way. What is added can squeeze the spectators into the rest of a small cell, which can cost more than on a wide face at this coverage. Only a metal atom that is added, bare or in a complex, may bond to spectators, and not if one of its ligands is their like. Any other bond to one counts as another species, and so as another step. Whether such a layer would form, or last at a process's temperature, isn't tested here.", "the_layer_alone_in_rev-vdW-DF2": {"copies_by_their_bonds": {"N to 3 Mo": 5}}, "known_errors": ["Against 9 binding energies of H, O and small molecules on Ru, Rh and Ir, derived from measurements, the mean absolute error was 0.33 eV (29% of the mean size) in rev-vdW-DF2, 0.49 (43%) in r²SCAN+rVV10, 0.33 (29%) in optB88-vdW and 0.29 (25%) in RPBE. In rev-vdW-DF2, all of them were too strong. RPBE's error is mostly that of NH₃ and two alkanes, which it binds too weakly or not at all. In rev-vdW-DF2, 7 differences between them of over 0.2 eV (0.61 on average) were 25% off, and 100% had the right sign. So rev-vdW-DF2 missed our pass mark (0.2 eV and 25%, with differences under 50% off and 85% right in sign). Trends between faces are barely tested. No measured case had a halogen, a precursor or a large ligand, or was on Mo or a compound.", "That check is of clean faces. Among spectators only two values were checked, water's binding among O on Ru and CO's barrier to burning among O on Rh (with 0.44 of a layer, against the measured 0.5), and the mean absolute error was 0.18 eV (20% of the mean size) in rev-vdW-DF2, 0.33 (37%) in r²SCAN+rVV10, 0.18 (21%) in optB88-vdW and 0.27 (30%) in RPBE. These are too few for a pass.", "A lower arrangement may exist. A fragment that is no step's reactant has seldom had such a start.", "Of 161 random states and tops on covered faces, a search twice as long from another seed found one lower by over 0.1 eV for 29 (18%), by 1.12 eV at most, and only a higher one for 25. It found one for 1 of the 2 that had none.", "In 14 random cases with no spin in the narrower cells, VASP's r²SCAN+rVV10 gave the saddles' heights over their two ends within 0.008 eV of this program's on average (1.0% of their mean size), and 0.04 eV at worst."], "search": "The learned potential PET-MAD relaxed 73 starts, and then 64 changes to the lowest. Some were set aside, as it broke up (26 starts). Another learned potential relaxed the lowest again. DFT relaxed 4 of the proposed structures.", "reaction": "HI(g) → HI*", "its_energy_eV": {"covered": {"rev-vdW-DF2": -0.65, "r²SCAN+rVV10": -0.77, "optB88-vdW": -0.64, "RPBE": 0.45, "range": "1.22 eV, 194% of their mean size (0.13 eV without RPBE)", "signs": "differ, but only by RPBE's"}, "clean": {"rev-vdW-DF2": -0.91, "r²SCAN+rVV10": -1.01, "optB88-vdW": -0.89, "RPBE": -0.32}}, "rise_from_the_clean_face_eV": {"rev-vdW-DF2": 0.26, "r²SCAN+rVV10": 0.24, "optB88-vdW": 0.25, "RPBE": 0.76, "range": "0.52 eV, 138% of their mean size (0.02 eV without RPBE)", "signs": "agree"}, "in_rev-vdW-DF2": {"bonded": "I to 3 Mo", "bonded_on_the_clean_face": "I to 2 Mo", "bonds_to_the_slab_Å": {"I1–Mo(s)": [2.84, 2.87, 3.2]}, "own_bonds_Å": {"I1–H2": 1.81}, "bader_charge_e": -0.24, "bader_charges_e": {"I1": -0.07, "H2": -0.17}, "work_function_eV": {"the_layer_alone": 3.5, "with_it": 3.45}, "wavenumbers_cm-1": "48 70 101 283 384 1212", "to_the_nearest_spectators_Å": ["I1–H(l) 2.96", "I1–H(l) 3.01", "I1–H(l) 3.88"], "structure_Å": "I1 0.00 0.00 2.33; H2 -1.35 -0.07 3.54; Mo(s) -0.10 -1.56 -0.08; Mo(s) -1.08 1.07 -0.06; Mo(s) 1.75 1.05 -0.14; H(l) -1.31 -2.58 2.99; H(l) 2.59 -1.27 3.21; H(l) -2.81 2.57 3.07"}, "notes": ["Some of the clean face's values are from a cell of another width."], "doubts": ["Some of these results are doubtful; see the notes after them."], "notes_on_the_results": {"doubts": ["In rev-vdW-DF2 1 of 5 starts of HI* on the clean face didn't stay as they were. The lowest of those became H* + I*, 2.49 eV below the given state, which may be short-lived."]}, "run_times": ["a search for a fragment's layers with the learned potential PET-MAD (226 atoms): 4,236 s on 16 vCPUs (AMD EPYC).", "anneals by molecular dynamics, and relaxations with a learned potential, and not DFT (170 atoms): 142 s on one shared H100.", "relaxations with a learned potential, and not DFT, 2 runs (170 to 172 atoms): 2 s each on one shared H100.", "rev-vdW-DF2 relaxation of a slab in our DFT code, 8 runs (170 to 172 atoms): 251 to 701 s each on 16 vCPUs (AMD EPYC).", "a run of our DFT code that needed more memory, 3 runs (170 to 172 atoms): 297 to 621 s each on 16 vCPUs (AMD EPYC, Intel Xeon).", "rev-vdW-DF2 single point on a slab in our DFT code, with a search for lower electronic states, 3 runs (170 to 172 atoms): 303 to 416 s each on 32 vCPUs (AMD EPYC, Intel Xeon).", "a search for a fragment's poses with the learned potential PET-MAD (102 atoms): 227 s on 16 vCPUs (Intel Xeon).", "a search for a fragment's poses among spectators with the learned potential PET-MAD (172 atoms): 1,562 s on 16 vCPUs (Intel Xeon).", "r²SCAN+rVV10 single point on a slab in our DFT code, with a search for lower electronic states, 2 runs (170 to 172 atoms): 329 to 345 s each on 16 vCPUs (AMD EPYC).", "optB88-vdW single point on a slab in our DFT code, with a search for lower electronic states, 2 runs (170 to 172 atoms): 108 to 160 s each on 16 vCPUs (AMD EPYC).", "RPBE single point on a slab in our DFT code, with a search for lower electronic states, 2 runs (170 to 172 atoms): 95 to 144 s each on 16 vCPUs (AMD EPYC, Intel Xeon).", "rev-vdW-DF2 single point on a slab in our DFT code, with a search for lower electronic states (170 atoms): 82 s on 16 vCPUs (AMD EPYC).", "rev-vdW-DF2 force constants of an adsorbate by finite differences in our DFT code (172 atoms): 384 s on 16 vCPUs (AMD EPYC)."]}